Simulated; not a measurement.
{"formula": "Fe2VTe4", "space_group": "C2/m", "property": "relaxed structure and formation energy", "method": {"name": "r²SCAN", "program": "dft", "known_error": "On layered and molecular crystals in our tests, it missed measured formation enthalpies by 0.09 eV per atom on average, and without dispersion forces made volumes 4% too large. Its competing phases and elements may have used any of our builds. Put on one zero, their energies agreed within 0.13 meV per atom in nine of ten, but about one magnetic run in fifty ended in another state."}, "notes": ["DFT took every step of the relaxation. No distortion of lower symmetry was looked for, except any that an order of spins or orbitals brings, so the crystal may be unstable against one.", "The values with spin–orbit coupling rest on a further run, with no atom moved and the spins started along c. All the others leave it out.", "The hull is built from a list of measured and predicted phases of these elements, in the same method. Most of those were relaxed by a learned potential and then loosely by DFT, which in a few left the potential's cell as it was.", "In our tests the cohesive energies of 22 transition metals missed by 0.4 eV per atom on average, and a compound carries its elements' errors in proportion.", "The states at the Fermi level are averaged over about 0.1 eV.", "A label such as Te1 counts that element's sites, in the structure's order.", "The formation energy is relative to ferromagnetic bcc Fe, bcc V and trigonal Te.", "Our list of phases has no other structure of this formula, so none was compared.", "r²SCAN can give a metal moments that are too large, or that the real one lacks, and can choose the wrong order."], "caution": "Some of these results are doubtful; see the notes after them.", "structure": {"cell": {"a": 16.49, "b": 3.707, "c": 7.823, "beta": 130.48}, "sites": [["Fe", "4i", 0.2278, 0, 0.3306], ["V", "2a", 0, 0, 0], ["Te", "4i", 0.1194, 0, 0.47], ["Te", "4i", 0.3755, 0, 0.0069]], "relaxed_in": "r²SCAN", "before_relaxation": {"source": "a guess, made by putting other elements into a known structure and scaling its cell", "space_group": "C2/m", "cell": {"a": 13.613, "b": 3.9, "c": 6.807, "beta": 118.7}, "sites": [["Fe", "4i", 0.2596, 0, 0.2769], ["V", "2a", 0, 0, 0], ["Te", "4i", 0.1204, 0, 0.4513], ["Te", "4i", 0.3687, 0, 0.0294]]}}, "values": {"formation_energy_eV_per_atom": -0.238, "energy_above_hull_meV_per_atom": 70, "cohesive_energy_eV_per_atom": 3.54, "band_gap_eV": 0.0, "states_at_fermi_level_per_eV_per_atom": 0.46, "unenhanced_sommerfeld_coefficient_mJ_per_K2_per_mol_of_atoms": 1.08, "density_g_per_cm3": 6.15, "volume_Å3_per_atom": 25.98, "magnetic_order": "antiferromagnetic", "kind_of_order_is_decided_in_this_method": true, "net_moment_μB_per_formula_unit": 0.0, "formation_energy_with_spin_orbit_eV_per_atom": -0.233, "band_gap_with_spin_orbit_eV": 0.0, "states_at_fermi_level_with_spin_orbit_per_eV_per_atom": 0.47, "dimensions_of_bonding": 2, "is_polar": false, "nearest_neighbours_Å": {"Fe–Te": 2.63, "V–Te": 2.79}, "neighbours": {"Fe": "5 Te (1 at 2.63, 2 at 2.67 and 2 at 2.73 Å), 1 V at 2.86 Å and 2 Fe at 2.91 Å", "V": "6 Te (4 at 2.79 and 2 at 2.83 Å) and 2 Fe at 2.86 Å [VTe₆ octahedron, angles 83 to 97°]", "Te1": "3 Fe (1 at 2.63 and 2 at 2.67 Å) and 1 V at 2.83 Å", "Te2": "2 Fe at 2.73 Å and 2 V at 2.79 Å"}, "shortest_distances_of_other_pairs_Å": {"V–V": 3.71}, "lowest_mixture_of_other_formulas": [{"formula": "FeTe", "space_group": "Cmme", "share_of_atoms": 0.571, "formation_energy_eV_per_atom": -0.134, "structure_is_from": "the Materials Project"}, {"formula": "VTe2", "space_group": "Pa-3", "share_of_atoms": 0.429, "formation_energy_eV_per_atom": -0.54, "structure_is_by_analogy": true}], "energy_above_that_mixture_meV_per_atom": 70}, "notes_on_the_results": {"notes": ["The crystal's relaxation moved far from the starting structure.", "Through its 5 Te, Fe shares a face with 1 V, edges with 4 Fe, and corners with 4 V. Through its 6 Te, V shares faces with 2 Fe, edges with 2 V, and corners with 8 Fe.", "The strongest bonds, judged by their lengths, form layers, and the shortest contact between those is Te–Te at 4.26 Å.", "In its magnetic order, a distortion strains the crystal by up to 0.2% and shifts atoms by up to 0.09 Å, which is averaged out in the structure that is given. Before that averaging, Fe has 5 Te at 2.63 to 2.79 Å."]}, "run_times": {"relaxation_and_ground_state": ["The learned potential PET-OMat, first guess at the structure, which DFT may not use (7 atoms): 9 s on 4 vCPUs (AMD EPYC).", "r²SCAN single point, 4 runs: from 7 s (7 atoms, 288 k-points, light settings) to 29 s (14 atoms, 36 k-points, spin-polarised) on 4 vCPUs (AMD EPYC), summing to 62 s.", "r²SCAN single point, 62 runs (spin-polarised): from 9 s (7 atoms, 240 k-points, light settings) to 33 s (7 atoms, 560 k-points) on 16 vCPUs (AMD EPYC), summing to 17 min.", "r²SCAN relaxation, 29 runs (spin-polarised): from 16 s (7 atoms, 96 k-points, 6 steps) to 1.8 min (7 atoms, 288 k-points, 15 steps) on 16 vCPUs (AMD EPYC), summing to 24 min.", "r²SCAN single point (7 atoms, 60 k-points, spin-polarised): 2.8 min on 4 vCPUs (AMD EPYC).", "r²SCAN single point, 2 runs (7 atoms, spin-polarised, light settings): 44 s (288 k-points) and 49 s (360 k-points) on 16 vCPUs (AMD EPYC).", "r²SCAN single point with band energies (14 atoms, 280 k-points, bands at 364 k-points, spin-polarised): 1.7 min on 16 vCPUs (AMD EPYC).", "r²SCAN single point with density of states (14 atoms, 64 k-points, 512-point k-mesh for the density of states, spin-polarised): 36 s on 16 vCPUs (AMD EPYC).", "r²SCAN+SOC single point with density of states (14 atoms, 64 k-points, 512-point k-mesh for the density of states): 3.6 min on 16 vCPUs (AMD EPYC).", "Together these used 13 vCPU-hours."]}}